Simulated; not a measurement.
{"formula": "TiRuRhIr", "space_group": "Pmmm", "property": "orbital make-up of the electronic states", "method": {"name": "r²SCAN, with Löwdin's projections of the states", "program": "our DFT code", "known_error": "In our tests on 61 crystals, our DFT code and VASP agreed within 0.05 eV on a centre and 1 point on a share nine times in ten, but another choice of orbitals often changes a share by 10 to 60% of itself, and typically moves a centre by 0.1 eV, or by 0.3 for an early metal's d and 0.7 for a metal's p."}, "notes": ["Our DFT code projects the states on free atoms' orbitals, made orthogonal by Löwdin's method, and our own script averages over energy, so counts and shares are approximate.", "A shell's centre is the mean energy of the middle 80% of its filled states, over all its element's atoms, and its marks are the means around their 10% and 90% points. Its count includes its share of the bonds, so a formally empty shell has one too.", "Energies are from the Fermi level, and states are counted down to −12 eV, or −17 for Ti 3d. A shell may have gaps between its marks, so its centre is a mean and needn't be a level. Weight in a distant band can pull a mark far out, and the centre too.", "Densities of states are of both spins, and are converged to about 5%, except beside narrow peaks and in dips. Those at the Fermi level are averaged over about 0.1 eV, so beside a steep edge they take in its tail.", "The rest of the states lies in shells that aren't named, such as most elements' outer s, or in no orbital, as between the atoms. Most metals' empty p shells aren't projected on, so their neighbours' counts and shares take in part of that weight.", "These states are calculated without spin–orbit coupling, which would split Ir 5d."], "values": {"filled_shells": {"Ti 3d": {"electrons_per_atom": 2.8, "centre_eV": -2.37, "lower_mark_eV": -5.1, "upper_mark_eV": -0.4}, "Ru 4d": {"electrons_per_atom": 7.3, "centre_eV": -2.61, "lower_mark_eV": -5.1, "upper_mark_eV": -0.5}, "Rh 4d": {"electrons_per_atom": 8.2, "centre_eV": -2.99, "lower_mark_eV": -5.2, "upper_mark_eV": -0.8}, "Ir 5d": {"electrons_per_atom": 7.9, "centre_eV": -3.23, "lower_mark_eV": -5.2, "upper_mark_eV": -0.8}}, "states_at_the_fermi_level_per_eV_per_atom": 1.04, "mean_states_per_eV_per_atom_in_ranges_from_the_fermi_level": {"−1.5 to 0 eV": 1.2, "−0.3 to 0 eV": 1.06, "0 to 0.3 eV": 0.91, "0 to 1.5 eV": 0.59}, "shares_at_the_fermi_level_percent": {"Ru 4d": 29, "Ti 3d": 21, "Ir 5d": 17, "Rh 4d": 16, "the rest": 16}, "states_at_the_fermi_level_per_eV_per_atom_of_its_element": {"Ti 3d": 0.89, "Ru 4d": 1.21, "Rh 4d": 0.68, "Ir 5d": 0.72}}, "structure": {"cell": {"a": 3.811, "b": 3.831, "c": 3.856}, "sites": [["Ti", "1a", 0, 0, 0], ["Ru", "1g", 0, 0.5, 0.5], ["Rh", "1f", 0.5, 0.5, 0], ["Ir", "1d", 0.5, 0, 0.5]], "relaxed_in": "r²SCAN", "starting_structure": "a calculated one from the Alexandria database"}, "ground_state": {"method": "r²SCAN", "program": "our DFT code", "energy_above_hull_meV_per_atom": 65, "magnetic_order": "none"}, "notes_on_the_results": {"notes": ["Within 1.5 eV of the Fermi level the density of states, per eV and atom and averaged over about 0.1 eV, is highest (1.41) at −1.00 eV. Within 1.5 eV of the Fermi level it is lowest (0.40) at +0.85 eV."]}, "run_times": {"this_property": ["Our DFT code, r²SCAN single point with density of states (4 atoms, 9×9×9 k-mesh, 17×17×17 k-mesh for the density of states): 31 s on 4 vCPUs (AMD EPYC)."]}}